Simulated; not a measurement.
{"formula": "CuAlS2", "space_group": "I-42d", "property": "point defect", "of": {"defect": "interstitial Al"}, "method": {"name": "HSE06 supercell at one k-point, with the atoms held where r²SCAN left them after a search in PBEsol, and corrected for its size", "program": "VASP 6.6.1, with our DFT code for the band gap and the permittivities, and pydefect 0.10.1 for the correction", "known_error": "This sort of defect wasn't checked systematically, but donors' levels deeper than 0.1 eV were 0.3 eV from measured ones on average, and anion vacancies' 0.5 eV."}, "notes": ["Charges from +3 to −3 were calculated, in a supercell of 48 atoms whose images lie 9.9 Å apart. There, at one mean-value k-point, away from Γ, VASP relaxed 43 defect structures with PBEsol, and then, with r²SCAN, the best at each charge that the defect held. A relaxation stops, often at its first step in the second functional, once it is predicted to gain under 4 meV more in the first or 8 meV in the second, and that gain is counted. One that runs out of steps may have up to 50 meV left. The size correction (after Kumagai and Oba) uses a static permittivity of 7.8 to 8.1 by axis.", "Only its likeliest places were calculated, so a lower one may have been missed. Only the nearest neighbours are listed, so longer bonds may be left out.", "Each charge's spin was chosen in PBEsol, at a k-point that splits degenerate levels, so a higher one may be the true one.", "The remaining notes are on the crystal's structure and ground state.", "r²SCAN puts Cu's and Ag's filled d levels too high, so such a compound's gap is typically 0.6 to 1.1 eV too narrow, and can close."], "caution": "Some of these results are doubtful; see the notes after them.", "structure": {"cell": {"a": 5.294, "c": 10.478}, "sites": [["Cu", "4a", 0, 0, 0], ["Al", "4b", 0, 0, 0.5], ["S", "8d", 0.2568, 0.25, 0.125]], "relaxed_in": "r²SCAN", "starting_structure": "a measured one from the Crystallography Open Database"}, "values": {"host_band_gap_eV": 3.16, "stable_charges": [3, 1, -1], "further_charges_may_be_stable": true, "transition_levels": [{"charges": "+3/+1", "above_valence_band_eV": 1.04, "below_conduction_band_eV": 2.11}, {"charges": "+1/-1", "above_valence_band_eV": 2.31, "below_conduction_band_eV": 0.85}]}, "ground_state": {"method": "r²SCAN", "program": "our DFT code", "energy_above_hull_meV_per_atom": 0, "magnetic_order": "none"}, "notes_on_the_results": {"notes": ["VASP then ran HSE06 on five of the defect's structures and on the perfect cell, with the atoms held. Those are the states that were stable in r²SCAN or might become so, and the hybrid hasn't tested any other charge. The valence-band top is the perfect cell's highest level, moved by r²SCAN's step from its k-point to the true top, and the gap of 3.2 eV is HSE06's by our DFT code.", "As the Fermi level rises through the gap, the defect's charge goes from +3 to +1, then −1. (+3/+1) lies 1.04 eV above the valence-band top and 2.11 eV below the conduction-band bottom. It takes more than one electron at once, but there the charge +2 lies 0.09 eV higher, so near that a negative U isn't shown. (+1/−1) lies 2.31 eV above the valence-band top and 0.85 eV below the conduction-band bottom. It takes more than one electron at once, but there the charge 0 lies 0.01 eV higher, so near that a negative U isn't shown.", "At a charge of +3, it has 4 S at 2.25 to 2.31 Å, and one Cu atom has moved 2.8 Å away from it. At a charge of +1, it has 4 S at 2.29 to 2.43 Å and 1 Cu at 2.30 Å, and one Cu atom has moved 2.6 Å away from it. At a charge of −1, it has 1 Cu at 2.29 Å and 4 S at 2.29 to 2.56 Å, and one Cu atom has moved 2.7 Å away from it.", "Where this defect's charge is −1, an atom has left its site, or a carrier lies some way off, so the defect has no clear centre. The size correction's point charge is then put at whichever of several places, among the defect's parts, makes the correction largest. One point charge describes so extended a defect only roughly, so that energy and its levels are less sure.", "At charges of +3, +1, −1 and −3, 15 of the structures began with this Al exchanged with a nearby Cu. Low-lying results were relaxed at neighbouring charges too. At least one of those runs didn't settle, or rearranged the whole cell, and is left out. The promising ones were relaxed with r²SCAN too, and were to count only where they lay over 0.05 eV below the best other structure. In VASP's runs with r²SCAN, those led to a lower structure than the rest of the search did, by 0.93 eV at +3, 0.73 eV at +2, 0.69 eV at +1, 0.82 eV at 0 and 1.60 eV at −1. At +3, +2, +1, 0 and −1 this Al has taken the place of one Cu, and lies 0.07 to 0.51 Å from that site. So the defect is there really Al on Cu's site, with an interstitial Cu 2.29 to 2.88 Å away. At +3 that Cu has 4 S at 2.29 to 2.41 Å, 2 Cu at 2.53 Å and 2 Al at 2.74 to 2.78 Å. No barrier between the forms was calculated, so a higher one may persist, with other levels. Once this Al has the site of one Cu, and that atom lies about 4.1 Å away or more, the two are taken as separate defects, and aren't counted here. In PBEsol such a pair lies below the structure that is counted, by about 0.2 eV at +3, with the Cu 4.6 Å away. So there, and perhaps at other charges, the defect is only metastable. Once it has parted, its energies, levels and stable charges would be those two defects', and not these.", "HSE06 often makes so wide a gap too narrow, by a few tenths of an eV or, in the widest, by over 2 eV, so levels may lie further from one edge or both than is given, and one just inside the true gap may be missed."]}, "run_times": {"this_property": ["Our DFT code, r²SCAN single point (8 atoms, 75 k-points): 2 s on 4 vCPUs (AMD EPYC).", "Our DFT code, HSE06 single point with band energies (8 atoms, 75 k-points, bands at 2 k-points): 17 s on 16 vCPUs (AMD EPYC).", "Our DFT code, r²SCAN single point with band energies (8 atoms, 147 k-points, bands at 4 k-points): 3 s on 4 vCPUs (AMD EPYC).", "Our DFT code, r²SCAN DFPT Γ-point phonons, permittivity and Born charges with their ground state (8 atoms, 5×5×5 k-mesh, 6×6×6 k-mesh for the field's response in a reduced basis): 66 s on 16 vCPUs (AMD EPYC).", "pydefect, finite-size charge corrections, 55 runs: 1 to 4 s each on 4 vCPUs, summing to 2.4 min.", "Its runs, timed or not, include those on the perfect crystal, and the semilocal search for the defect's structures."]}}